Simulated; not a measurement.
{"formula": "K3Fe2Cl8", "space_group": "P-1", "property": "magnetic ground state among collinear orders", "method": {"name": "r²SCAN+U+rVV10 (U = 2.5 eV on Fe)", "program": "dft", "known_error": "On oxides and halides with a U in our tests, it told rightly whether a magnet has a net moment or is an antiferromagnet in 158 of 184, missed measured ordered moments by 0.3 μB on average, and gave an order to 10 of 11 that really have none. Its competing phases and elements may have used any of our builds. Put on one zero, their energies agreed within 0.13 meV per atom in nine of ten, but about one magnetic run in fifty ended in another state."}, "notes": ["The moments are spins alone, and a site's is that within a sphere whose radius is about 0.4 of its atom's shortest bond.", "A label such as Cl3 counts that element's sites, in the structure's order.", "With a U, an order of the d orbitals can distort a crystal far more than it really does."], "caution": "Some of these results are doubtful; see the notes after them.", "structure": {"cell": {"a": 7.001, "b": 7.02, "c": 9.402, "alpha": 111.61, "beta": 90.11, "gamma": 119.56}, "sites": [["K", "1a", 0, 0, 0], ["K", "2i", 0.2005, 0.4011, 0.6009], ["Fe", "2i", 0.4086, 0.8142, 0.2198], ["Cl", "2i", 0.2071, 0.5263, 0.3047], ["Cl", "2i", 0.2189, 0.0096, 0.6898], ["Cl", "2i", 0.3204, 0.6387, 0.9571], ["Cl", "2i", 0.3252, 0.1033, 0.3108]], "relaxed_in": "r²SCAN+U+rVV10 (U = 2.5 eV on Fe)", "starting_structure": "a calculated one from the Alexandria database"}, "values": {"magnetic_order": "antiferromagnetic", "kind_of_order_is_decided_in_this_method": false, "net_moment_μB_per_formula_unit": 0.0, "site_moments_μB": {"Fe": [3.72, -3.72], "Cl3": [0.09, -0.09], "Cl1": [0.08, -0.08], "Cl4": [0.08, -0.08], "Cl2": [0.08, -0.08]}, "list_of_orders": [{"order": "the ground state's order (spins opposed in none of the Fe–Fe pairs at 4.77 Å, half at 5.50 Å, none at 5.55 Å and all at 7.00 Å)", "energy_meV_per_magnetic_atom": -0.6}, {"order": "parallel spins", "energy_meV_per_magnetic_atom": 0}, {"order": "spins opposed in none of the Fe–Fe pairs at 4.77 Å, none at 5.50 Å, all at 5.55 Å and all at 7.00 Å", "energy_meV_per_magnetic_atom": 0.2}, {"order": "spins opposed in none of the Fe–Fe pairs at 4.77 Å, all at 5.50 Å, none at 5.55 Å and all at 7.00 Å", "energy_meV_per_magnetic_atom": 0.3}, {"order": "spins opposed in all of the Fe–Fe pairs at 4.77 Å, none at 5.50 Å, none at 5.55 Å and none at 7.00 Å", "energy_meV_per_magnetic_atom": 4.2}]}, "ground_state": {"method": "r²SCAN+U+rVV10", "program": "dft", "energy_above_hull_meV_per_atom": 45}, "notes_on_the_results": {"notes": ["By their coarse meshes of k-points, the list's energies can be several meV off.", "The crystal's relaxation began in space group R-3m with 13 atoms in the primitive cell, and didn't keep that symmetry.", "The magnetic order is undecided, since the lowest states are too close to rank with confidence. One of them has a net moment of 9.0 μB per formula unit, and the values are for another. Spins are parallel out to 4.77 Å, and opposed in half of the Fe–Fe pairs at 5.50 Å and in none at 5.55 Å. The spins form (110) layers 1.5 to 1.8 Å apart, two up and two down.", "This is the lowest state found from 17 collinear starts. The list's distances and energies, per Fe, are from rougher runs with fewer k-points, on the structure relaxed from parallel spins. With the full k-points, and relaxed only where that promised a gain, this state lies 0.6 meV per Fe below parallel spins. Relaxing this order promised next to no gain, so its structure is the one to which the parallel start relaxed. The list leaves out further states, from +0.8 up.", "The electrons with a U may settle in several states, and this is the lowest that a search found in this cell. The orbitals with a U have less symmetry than the starting structure, and the atoms were free to follow. A run that starts from free atoms' orbitals, with high parallel spins, ends instead in another metallic state. That lies 30 meV per atom above the lowest state that a search of the orbitals finds, with both on a starting guess that a learned potential had relaxed and DFT hadn't.", "The ground state's Fermi level lies less than 0.1 eV above a gap of about 1.6 eV, with 2 electrons between them for every 26 atoms, and less than 0.1 eV below a gap of about 1.6 eV, with 2 holes between them for every 26 atoms.", "The crystal comes out as a metal with its U, which suits insulators: a U favours moments, and an order of charges or orbitals that would open a gap can be missed."]}}